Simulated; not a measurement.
{"formula": "Ni9ZnSi2", "space_group": "P4/mmm", "property": "optical response and colour of a metal", "method": {"name": "r²SCAN", "program": "dft", "known_error": "In our tests on 21 metals, its reflectance near 633 nm missed the measured one by 4 percentage points in the median, but by 19 to 28 in copper, TiN and AuAl₂, and in an earlier test by 38 in VN."}, "notes": ["The spectrum is that of independent particles, without local fields or spin–orbit coupling. The free electrons' damping isn't calculated, but taken as 0.1 eV. The transitions between bands are smeared by 0.1 eV, and their lifetimes, which would smooth peaks and dips, are left out.", "A reflectance is a flat surface's at normal incidence, and the colour is that of its mirror reflection in daylight. They and ε are means over polarisations. The film is free-standing and has that mean ε, and the sunlight is AM1.5G. The sphere is far smaller than the wavelength, and a value for a range is a mean over photon energy.", "These are the figures of the magnetic order that is given, and can change much with that order. The plasma energy and colour can be far off if the moments are false.", "The lowest plasmon is taken as the first energy at which ε₁ rises through zero with an ε₂ under 2, or under 5 if that zero is sharp. The strongest peak of energy loss can lie far higher. Over 8 eV ε₁ often grazes zero, so the plasmon can be many eV wide, and another zero could have counted. Its energy hasn't been tested against measurement.", "The remaining notes are on the crystal's structure and ground state.", "r²SCAN can give a metal moments that are too large, or that the real one lacks, and can choose the wrong order."], "structure": {"cell": {"a": 3.489, "c": 10.465}, "sites": [["Ni", "1a", 0, 0, 0], ["Ni", "2e", 0, 0.5, 0.5], ["Ni", "2g", 0, 0, 0.3371], ["Ni", "4i", 0, 0.5, 0.173], ["Zn", "1c", 0.5, 0.5, 0], ["Si", "2h", 0.5, 0.5, 0.3323]], "relaxed_in": "r²SCAN", "starting_structure": "a calculated one, made by putting other elements into a structure from the Materials Project or the Crystallography Open Database and relaxing it with the learned potential PET-OMat"}, "values": {"unscreened_plasma_energy_of_free_electrons_eV": 3.01, "least_unscreened_plasma_energy_over_polarisations_eV": 2.58, "polarisation_of_plasmon_and_onset": "across c", "lowest_plasmon_eV": 18.96, "interband_onset_eV": null, "reflectance_percent": {"450 nm": 63, "550 nm": 67, "633 nm": 68, "650 nm": 68}, "permittivity_at_633_nm": {"ε1": -12, "ε2": 26}, "interband_ε2": {"0.5 eV": 43, "0.75 eV": 62, "1 eV": 72, "1.25 eV": 64, "1.5 eV": 47, "2 eV": 25, "3 eV": 9.8, "5 eV": 7.8}, "plasmonic_quality_−ε1/ε2_at_633_nm": 0.48, "colour_CIELAB": {"L*": 85, "a*": -1, "b*": 3, "C*": 3}, "sunlight_absorbed_by_an_opaque_piece_percent": 33, "daylight_through_a_10_nm_film_percent": 19, "width_of_hyperbolic_range_eV": 0.0, "absorption_of_a_small_sphere_in_water_um2_per_um3": {"400 to 700 nm": 16, "700 to 1350 nm": 2.7}, "mean_interband_ε2_from_800_to_2500_nm": 61}, "ground_state": {"method": "r²SCAN", "program": "dft", "energy_above_hull_meV_per_atom": 9, "magnetic_order": "ferromagnetic"}, "notes_on_the_results": {"notes": ["The free electrons' plasma energy is 3.01 eV (3.2 across c and 2.6 along c). The plasmon is given for light polarised across c, where the crystal conducts best. That polarisation's ε₁ first rises through zero at 0.42 eV, but with an ε₂ of 52 that is too damped to count as a plasmon. The lowest zero that is sharp, or has little loss, is the plasmon at 18.96 eV.", "Up to 8 eV, the mean ε₂ of the transitions between bands has local peaks of 72 at 1.0 eV and 7.9 at 4.9 eV. For light polarised across c, the ε₂ of the transitions between bands is already over 1 at 0.3 eV, the lowest energy that is looked at, so no onset is given. A clear window, in which it stays under 1 just above the plasmon, is looked for only where the plasmon lies under 5 eV.", "Between 0.5 and 5 eV, a small sphere of it in water absorbs with its most prominent peak at 3.80 eV, where its cross-section for each volume is 56 μm² per μm³ and ε is −1.4 + 6.3i. The sphere's plasmon needs ε₁ near −3.5 and a small ε₂.", "From 5.45 eV to 5.89 eV, ε₁ is negative for one polarisation and positive for another. But to count as hyperbolic it has to be larger in size than ε₂ in both, and no such range is 0.05 eV wide. Within that stretch it comes nearest at 5.54 eV, where ε is 0.21 + 7.6i across c and −0.24 + 7.7i along c."]}, "run_times": {"this_property": ["r²SCAN single point with independent-particle optics (12 atoms, 726 k-points, 363-point k-mesh for the optics, 183 bands, k·p interpolation between the k-points, spin-polarised): 60 s on 16 vCPUs (AMD EPYC)."]}}